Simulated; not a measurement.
{"formula": "AgCuCdSiTe4", "space_group": "I-4", "property": "large polarons", "method": {"name": "r²SCAN+rVV10, by Fröhlich's model and Feynman's solution of it, from the band masses, the Born charges and the vibrations at Γ, with the response to a field in r²SCAN", "program": "dft", "known_error": "In our tests on six simple semiconductors and halides, the electrons' coupling lay within 20% of the value that follows from measurements in five (listed by Devreese, arXiv:cond-mat/0004497) and was half of it in CuCl (whose measured phonon we took from memory), and holes, edges of d or f bands and compounds of Pb, Bi or Po weren't tested."}, "notes": ["Spin–orbit coupling is left out. Where an edge is made of the levels of Te, other than s levels, it can change that carrier's mass severalfold, and the other values change with the mass.", "Masses are in electron masses, at the polar phonons' energy from each band edge, and α is the Fröhlich coupling. The model leaves out short-range forces, which can trap a carrier whatever its α.", "Here k is in the reciprocal vectors of the cell that is given.", "The remaining notes are on the crystal's structure and ground state.", "r²SCAN+rVV10 puts Cu's and Ag's filled d levels too high, so such a compound's gap is typically 0.6 to 1.1 eV too narrow, and can close.", "With spin–orbit coupling a gap in r²SCAN+rVV10 is usually too narrow, so it needn't be nearer the real one than the gap without."], "caution": "Some of these results are doubtful; see the notes after them.", "structure": {"cell": {"a": 6.231, "c": 12.021}, "sites": [["Ag", "2a", 0, 0, 0], ["Cu", "2b", 0, 0, 0.5], ["Cd", "2c", 0, 0.5, 0.25], ["Si", "2d", 0, 0.5, 0.75], ["Te", "8g", 0.2151, 0.2581, 0.6214]], "relaxed_in": "r²SCAN+rVV10", "starting_structure": "a calculated one from the Open Quantum Materials Database"}, "values": {"electron_frohlich_coupling": 0.138, "electron_polaron_binding_meV": 2.7, "electron_polaron_mass_m_e": 0.091, "hole_frohlich_coupling": 0.288, "hole_polaron_binding_meV": 5.6, "hole_polaron_mass_m_e": 0.42, "mean_longitudinal_polar_phonon_meV": 19}, "ground_state": {"method": "r²SCAN+rVV10", "program": "dft", "energy_above_hull_meV_per_atom": 12, "magnetic_order": "none"}, "notes_on_the_results": {"notes": ["ε∞ is 10.27 and ε₀ is 12.4, and 1/ε∞ − 1/ε₀, as a mean over directions, is 0.0167. The longitudinal polar modes that screen most lie between 9 and 41 meV. One mean stands for them only roughly.", "Electrons, at Γ: the conductivity mass is 0.088, and α uses ⟨√m⟩² = 0.089. Summed over the polar modes, α is 0.14, and with a mean phonon of 19 meV the length √(ħ/2mω) is 47.3 Å. The polaron is bound by 2.7 meV, and its mass is 0.091. Another valley at the zone-boundary point k = (0.5, 0.5, 0), 0.12 eV further from the gap, is left out.", "Holes, at Γ: the conductivity mass is 0.39, and α uses ⟨√m⟩² = 0.39, over 2 bands. Summed over the polar modes, α is 0.29, and with a mean phonon of 19 meV the length √(ħ/2mω) is 22.6 Å. The polaron is bound by 5.6 meV, and its mass is 0.42. With the band's anisotropy, the coupling is taken to add to the polaron's mass as α = 0.34 would in a round band. By direction and band, the masses run from about 0.080 to 1.7 or more, so one mass stands for them only roughly.", "With so narrow a calculated gap, ε∞ and a light band's mass can be far off, and the polarons' values with them."]}, "run_times": {"this_property": ["r²SCAN+rVV10 finite-difference Γ-point phonons with their ground state (8 atoms, 200 k-points): 11 min on 4 vCPUs (Intel Xeon 6975P-C).", "r²SCAN DFPT permittivity and Born charges with their ground state (8 atoms, 200 k-points, further k-points of its own for the field's response): 80 s on 16 vCPUs (AMD EPYC).", "r²SCAN+rVV10 single point with band energies, 4 runs (8 atoms, 5×5×5 k-mesh): from 13 s (bands at 5 k-points) to 26 s (bands at 49 k-points) on 4 vCPUs (AMD EPYC), summing to 67 s.", "Together these used 69 vCPU-minutes."]}}